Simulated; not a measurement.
{"formula": "Y2HfInN", "space_group": "P4/mmm", "property": "electric field gradients and quadrupole couplings", "method": {"name": "r²SCAN", "program": "dft", "known_error": "These runs use the DFT code's usual PAW data, as the ground state did."}, "notes": ["The gradients are for atoms at rest. Vzz is the tensor's principal value of largest size. A coupling is the size of eQVzz/h, for the isotope's tabulated quadrupole moment Q (Stone, IAEA, INDC(NDS)-0833, 2021).", "Spin–orbit coupling is left out, which can move the gradients at and beside Hf and In. In our tests it moved some heavy elements' by next to nothing, and Bi's in Bi₂Se₃ by over half.", "The gradients are those of the magnetic state, whose order, uneven filling of the orbitals or slight distortion can give a site a gradient or an asymmetry that the structure's symmetry forbids. Where it makes a site's atoms differ, the largest is given. An NQR line leaves out the hyperfine field of that order, which would split it.", "The remaining notes are on the crystal's structure and ground state.", "r²SCAN can give a metal moments that are too large, or that the real one lacks, and can choose the wrong order."], "caution": "Some of these results are doubtful; see the notes after them.", "values": {"sites": {"Y": {"Vzz_1e21_V_per_m2": -10.3, "asymmetry": 0.35}, "Hf": {"Vzz_1e21_V_per_m2": -59.5, "asymmetry": 0.0, "isotope": "177Hf", "quadrupole_coupling_size_MHz": 4848, "highest_NQR_line_MHz": 1039}, "In": {"Vzz_1e21_V_per_m2": -6.43, "asymmetry": 0.0, "Vzz_axis": "along c", "isotope": "115In", "quadrupole_coupling_size_MHz": 120, "highest_NQR_line_MHz": 20.0}, "N": {"Vzz_1e21_V_per_m2": -2.22, "asymmetry": 0.0, "isotope": "14N", "quadrupole_coupling_size_MHz": 1.1, "highest_NQR_line_MHz": 0.824}}}, "structure": {"cell": {"a": 4.867, "c": 4.385}, "sites": [["Y", "2e", 0, 0.5, 0.5], ["Hf", "1a", 0, 0, 0], ["In", "1c", 0.5, 0.5, 0], ["N", "1b", 0, 0, 0.5]], "relaxed_in": "r²SCAN", "starting_structure": "a calculated one from the Alexandria database"}, "ground_state": {"method": "r²SCAN", "program": "dft", "energy_above_hull_meV_per_atom": 112, "magnetic_order": "ferromagnetic", "kind_of_order_is_decided_in_this_method": false}, "notes_on_the_results": {"notes": ["At Y, Hf and N, a coarser mesh of k-points may change the gradient by up to a quarter, or by 0.04 × 10²¹ V/m² where it is small.", "The remaining notes are on the crystal's structure and ground state.", "The magnetic order is undecided, since the lowest states are too close to rank with confidence."]}, "run_times": {"this_property": ["r²SCAN single point with electric field gradients (5 atoms, 3,744 k-points, spin-polarised): 96 s on 4 vCPUs (Intel Xeon).", "r²SCAN single point with electric field gradients on a coarser k-mesh as a check (5 atoms, 1,764 k-points, spin-polarised): 46 s on 4 vCPUs (Intel Xeon).", "Together these used 9.5 vCPU-minutes."]}}